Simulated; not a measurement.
{"formula": "RbBe2(BO3)F2", "space_group": "R32", "property": "relaxed structure and formation energy", "method": {"name": "r²SCAN", "program": "dft", "known_error": "On oxides and halides in our tests, it missed measured formation enthalpies by 0.07 eV per atom and volumes by 1% on average. Its competing phases and elements may have used any of our builds. Put on one zero, their energies agreed within 0.13 meV per atom in nine of ten, but about one magnetic run in fifty ended in another state."}, "notes": ["A learned potential took the relaxation's first steps, and DFT finished it. No distortion of lower symmetry was looked for, except any that an order of spins or orbitals brings, so the crystal may be unstable against one.", "The hull is built from a list of measured and predicted phases of these elements, in the same method. Most of those were relaxed by a learned potential and then loosely by DFT, which in a few left the potential's cell as it was.", "The formation energy is relative to bcc Rb, hcp Be, α-rhombohedral B, O₂ molecules and F₂ molecules.", "Our list of phases has no other structure of this formula, so none was compared.", "The gap in r²SCAN is typically 20 to 30% too narrow, by our tests."], "structure": {"cell": {"a": 4.442, "c": 19.744}, "sites": [["Rb", "3a", 0, 0, 0], ["Be", "6c", 0, 0, 0.1952], ["B", "3b", 0, 0, 0.5], ["O", "9e", 0.3087, 0, 0.5], ["F", "6c", 0, 0, 0.2725]], "relaxed_in": "r²SCAN", "before_relaxation": {"source": "a measured one from the Crystallography Open Database", "space_group": "R32", "cell": {"a": 4.439, "c": 19.82}, "sites": [["Rb", "3a", 0, 0, 0], ["Be", "6c", 0, 0, 0.1951], ["B", "3b", 0, 0, 0.5], ["O", "9e", 0.308, 0, 0.5], ["F", "6c", 0, 0, 0.2723]]}}, "values": {"formation_energy_eV_per_atom": -3.045, "energy_above_hull_meV_per_atom": 0, "cohesive_energy_eV_per_atom": 5.8, "band_gap_eV": 6.76, "gap_is_direct": false, "least_direct_gap_eV": 6.77, "density_g_per_cm3": 2.96, "volume_Å3_per_atom": 12.5, "magnetic_order": "none", "dimensions_of_bonding": 3, "is_polar": false, "nearest_neighbours_Å": {"B–O": 1.37, "Be–F": 1.53, "Rb–F": 2.83}, "neighbours": {"Rb": "6 F at 2.83 Å", "Be": "1 F at 1.53 Å and 3 O at 1.64 Å [BeFO₃ tetrahedron]", "B": "3 O at 1.37 Å", "O": "1 B at 1.37 Å and 2 Be at 1.64 Å", "F": "1 Be at 1.53 Å and 3 Rb at 2.83 Å"}, "shortest_distances_of_other_pairs_Å": {"Be–Be": 2.8, "Rb–Be": 3.74}, "lowest_mixture_of_other_formulas": [{"formula": "RbBe4(BO3)3", "space_group": "Pnma", "share_of_atoms": 0.378, "formation_energy_eV_per_atom": -2.775, "structure_is_from": "the Materials Project"}, {"formula": "Rb2BeF4", "space_group": "Pnma", "share_of_atoms": 0.311, "formation_energy_eV_per_atom": -3.31, "structure_is_from": "the Materials Project"}, {"formula": "Be2(BO3)F", "space_group": "R-3c", "share_of_atoms": 0.311, "formation_energy_eV_per_atom": -3.008, "structure_is_from": "the Materials Project"}], "energy_above_that_mixture_meV_per_atom": -31}, "measured": ["Measured at an unlisted temperature: a = 4.439 Å and c = 19.820 Å (McMillen et al., Acta Crystallographica B, 2009; COD 2104392). The relaxed volume is 0.2% smaller. In the measured cell, the relaxed fractional coordinates put every atom within 0.01 Å of its measured place.", "The measured optical gap is 8.18 eV, at an unstated temperature, taken here to be of the form with space group R32 (quoted by Kang and Lin, Light: Science & Applications, 2022).", "The measured birefringence is 0.078, for light of 400 nm (quoted by Kang and Lin, Light: Science & Applications, 2022).", "Measured: optical gap 7.75 eV (UV absorption edge).", "Measured: optical gap 8.18 eV (UV absorption edge).", "Measured: volume 12.53 Å³/atom (293 K, diffraction)."], "notes_on_the_results": {"notes": ["Through its 3 O and 1 F, Be shares corners with 3 Be (Be–O–Be 118°) and 3 B. Through its 3 O, B shares corners with 6 Be. That count leaves out Rb.", "The relaxed crystal is itself among the listed phases, one from the Materials Project, and the Materials Project or the COD lists a sample in its space group.", "No moments survive from a start with parallel spins.", "The band gap is indirect, from a point near k = (0, 0, 1) to Γ. The least direct gap lies at Γ. Here k is in the reciprocal axes of the conventional cell."]}, "run_times": {"relaxation_and_ground_state": ["r²SCAN single point, 2 runs (9 atoms): 9 s (108 k-points, spin-polarised) and 12 s (392 k-points) on 4 vCPUs (AMD EPYC).", "r²SCAN relaxation (9 atoms, 108 k-points, 5 steps): 9 s on 4 vCPUs (AMD EPYC).", "r²SCAN single point with band energies, 2 runs (9 atoms, 108 k-points): 7 s (bands at 10 k-points) and 10 s (bands at 68 k-points) on 4 vCPUs (AMD EPYC).", "Together these used 3.1 vCPU-minutes."]}}